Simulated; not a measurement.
{"formula": "Zr4AgSi4", "space_group": "C2/m", "property": "optical response and colour of a metal", "method": {"name": "r²SCAN", "program": "dft", "known_error": "In our tests on 21 metals, its reflectance near 633 nm missed the measured one by 4 percentage points in the median, but by 19 to 28 in copper, TiN and AuAl₂, and in an earlier test by 38 in VN."}, "notes": ["The spectrum is that of independent particles, without local fields or spin–orbit coupling. The free electrons' damping isn't calculated, but taken as 0.1 eV. The transitions between bands are smeared by 0.1 eV, and their lifetimes, which would smooth peaks and dips, are left out.", "A reflectance is a flat surface's at normal incidence, and the colour is that of its mirror reflection in daylight. They and ε are means over polarisations. The film is free-standing and has that mean ε, and the sunlight is AM1.5G. The sphere is far smaller than the wavelength, and a value for a range is a mean over photon energy.", "The lowest plasmon is taken as the first energy at which ε₁ rises through zero with an ε₂ under 2, or under 5 if that zero is sharp. The strongest peak of energy loss can lie far higher. Over 8 eV ε₁ often grazes zero, so the plasmon can be many eV wide, and another zero could have counted. Its energy hasn't been tested against measurement."], "structure": {"cell": {"a": 9.887, "b": 3.866, "c": 8.883, "beta": 110.61}, "sites": [["Zr", "4i", 0.1064, 0, 0.3835], ["Zr", "4i", 0.2457, 0, 0.8377], ["Ag", "2a", 0, 0, 0], ["Si", "4i", 0.384, 0, 0.3884], ["Si", "4i", 0.4576, 0, 0.1597]], "relaxed_in": "r²SCAN", "starting_structure": "a calculated one from the Open Quantum Materials Database"}, "values": {"unscreened_plasma_energy_of_free_electrons_eV": 3.0, "least_unscreened_plasma_energy_over_polarisations_eV": 2.88, "polarisation_of_plasmon_and_onset": "none, as they are those of the mean ε", "lowest_plasmon_eV": 17.46, "interband_onset_eV": null, "reflectance_percent": {"450 nm": 45, "550 nm": 49, "633 nm": 49, "650 nm": 50}, "permittivity_at_633_nm": {"ε1": 4.1, "ε2": 19}, "interband_ε2": {"0.5 eV": 27, "0.75 eV": 33, "1 eV": 34, "1.25 eV": 30, "1.5 eV": 25, "2 eV": 18, "3 eV": 13, "5 eV": 11}, "colour_CIELAB": {"L*": 75, "a*": 0, "b*": 3, "C*": 3}, "sunlight_absorbed_by_an_opaque_piece_percent": 48, "daylight_through_a_10_nm_film_percent": 25, "width_of_hyperbolic_range_eV": 0.0, "absorption_of_a_small_sphere_in_water_um2_per_um3": {"400 to 700 nm": 14, "700 to 1350 nm": 4.8}, "mean_interband_ε2_from_800_to_2500_nm": 31}, "ground_state": {"method": "r²SCAN", "program": "dft", "energy_above_hull_meV_per_atom": 60, "magnetic_order": "none"}, "notes_on_the_results": {"notes": ["The free electrons' plasma energy is 3.00 eV (3.1 at 17° from a, 3.0 at 37° from c and 2.9 along b). The mean ε₁ first rises through zero at 0.49 eV, but with an ε₂ of 34 that is too damped to count as a plasmon. The lowest zero that is sharp, or has little loss, is the plasmon at 17.46 eV.", "Up to 8 eV, the mean ε₂ of the transitions between bands has a local peak of 35 at 0.9 eV. It is already over 1 at 0.3 eV, the lowest energy that is looked at, so no onset is given. A clear window, in which it stays under 1 just above the plasmon, is looked for only where the plasmon lies under 5 eV.", "At 633 nm, depending on the polarisation, the reflectance runs from 47 to 52%, a contrast of 5 points.", "The absorption of a small sphere of it in water has no strong, clear peak between 0.5 and 5 eV, but rises to 41 μm² per μm³ by 5 eV. The sphere's plasmon needs ε₁ near −3.5 and a small ε₂.", "From 4.57 eV to 6.17 eV, ε₁ is negative for one polarisation and positive for another. But to count as hyperbolic it has to be larger in size than ε₂ in both, and no such range is 0.05 eV wide. Within that stretch it comes nearest at 5.46 eV, where ε is −1.3 + 10i at 5° from c and 1.5 + 11i nearly perpendicular to the bc plane."]}, "run_times": {"this_property": ["r²SCAN single point with independent-particle optics (9 atoms, 400 k-points, 100-point k-mesh for the optics, 110 bands, k·p interpolation between the k-points): 67 s on 4 vCPUs (Intel Xeon)."]}}